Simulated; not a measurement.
{"formula": "SiH2Cl2", "space_group": "Fdd2", "property": "refractive index and optical absorption", "method": {"name": "r²SCAN+rVV10 by independent particles, moved to HSE06's gap, without excitons, local fields, phonons or spin–orbit coupling", "program": "dft", "known_error": "In our tests on three crystals of molecules or rare-gas atoms the refractive index was 6 to 9% too high, partly because their relaxed cells are denser than the measured ones."}, "notes": ["The onsets rest on HSE06's gap, which is too narrow in such crystals, and leave out excitons, which lower a real edge and so take back much of that error, or reverse it. In our two tests, that gap lay 0.3 and 0.4 eV above the measured edge of absorption.", "Coordinates of k are in the reciprocal axes of the conventional cell.", "The remaining notes are on the crystal's structure and ground state.", "In a crystal of molecules, the gap in r²SCAN+rVV10 was typically 35 to 45% narrower than by G₀W₀ in our tests."], "caution": "The crystal's structure or ground state is in some doubt; see the notes after the results.", "structure": {"cell": {"a": 12.234, "b": 14.804, "c": 4.488}, "sites": [["Si", "8a", 0, 0, 0], ["H", "16b", 0.0136, 0.083, 0.8247], ["Cl", "16b", 0.1144, 0.2348, 0.5145]], "relaxed_in": "r²SCAN+rVV10", "starting_structure": "a calculated one, made by putting other elements into a structure from the Materials Project or the Crystallography Open Database and relaxing it with the learned potential PET-OMat"}, "values": {"refractive_index_at_long_wavelengths": 1.62, "electronic_permittivity": 2.61, "refractive_index_at_589_nm": 1.63, "refractive_index_at_589_nm_by_polarisation": {"along a": 1.69, "along b": 1.57, "along c": 1.64}, "birefringence_at_long_wavelengths": 0.119, "birefringence_at_589_nm": 0.126, "abbe_number": 49, "onset_of_direct_absorption_at_1_per_μm_eV": 7.34, "onset_above_band_gap_eV": 0.75, "onset_of_direct_absorption_at_10_per_μm_eV": 7.6, "direct_absorption_at_589_nm_per_μm": 0, "efficiency_of_an_ideal_solar_cell_0.5_μm_thick_by_direct_absorption_percent": 0.0}, "ground_state": {"method": "r²SCAN+rVV10", "program": "dft", "energy_above_hull_meV_per_atom": 13, "magnetic_order": "none"}, "notes_on_the_results": {"notes": ["Every transition is moved up by 0.89 eV, which makes the least direct gap 6.69 eV, as in HSE06. The band gap in HSE06 is 6.59 eV, and without phonons nothing is absorbed between the two.", "The transition across r²SCAN+rVV10's least direct gap, at a point near k = (0.47, 0, 0), is weak: its Kane energy 2|p|²/m is 0.12 eV, as a mean over polarisations (0.00 along a, 0.37 along b and 0.00 along c). The first transition at that point whose mean Kane energy is 1 eV or more lies 0.79 eV higher.", "Direct absorption that is under 1 per μm, but can still matter in a thick piece, begins at the least direct gap of 6.69 eV.", "Some polarisation reaches 1 per μm at 7.22 eV, and at 7.42 eV all of them do, a spread of 0.20 eV. By axis, it is first reached at 7.39 eV along a, 7.22 eV along b and 7.42 eV along c.", "Up to 14 eV, the mean ε₂, smoothed by 0.1 eV, has peaks of 4.5 at 10.0 eV and 5.5 at 11.1 eV.", "The remaining notes are on the crystal's structure and ground state.", "The crystal's relaxation moved far from the starting structure.", "The crystal lies 13 meV per atom above another structure of this formula, one from our own calculations in space group C2/c."]}, "run_times": {"this_property": ["HSE06 single point with band energies (10 atoms, 24 k-points, bands at 3 k-points): 12 s on 16 vCPUs (Intel Xeon).", "r²SCAN+rVV10 single point with independent-particle optics (10 atoms, 81 k-points, 63 bands, k·p interpolation between the k-points): 41 s on 4 vCPUs (Intel Xeon).", "r²SCAN+rVV10 single point with independent-particle optics (10 atoms, 81 k-points, 1 k-point for the optics, 26 empty bands): 59 s on 4 vCPUs (Intel Xeon).", "Together these used 9.9 vCPU-minutes."]}}